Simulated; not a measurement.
{"what": "The passage of one H₂ molecule from the gas through graphene with a Stone–Wales defect.", "series": ["Gases through graphene with a Stone–Wales defect (the gas changes)", "H₂ through openings in graphene (the opening changes)", "H₂ through sheets with a Stone–Wales defect (the sheet changes)"], "method": "Plane-wave PAW DFT in VASP 6.6.1, with Gaussian smearing of 0.05 eV, and a correction of the energy for the cell's dipole. Structures, and every value that names no other method, are from r²SCAN+rVV10 on a shifted 2×2 k-mesh, at its own lattice constant. Structures, paths and vibrations are on quicker settings (450 eV, coarser grids and softer datasets), and the values under energies are single points at 500 eV. At each minimum and top the next lower total moment was tried too. So was the next higher, if the free guest and the empty sheet have that much, if moments were opposed, or if the gap for turning a spin was under 1.2 eV. Where a low-lying state had two or more unpaired electrons on separate atoms, one start with those opposed was tried as well. The values of HSE06+D3(BJ), rev-vdW-DF2, RPBE+D3(0) are single points at those structures, from r²SCAN+rVV10's lowest spin state and any of another total within 0.4 eV, and not their own minima or saddles. D3 is added by the library dftd3, with no three-body term. Each value under energies includes the change that r²SCAN+rVV10 gave on a shifted 4×4 k-mesh. The periodic cell is neutral, with one guest, and the sheet free-standing, with no substrate or field. Spin is collinear, with no spin–orbit coupling. Energies are static, with no zero-point or thermal terms, except where they say so.", "search": "The learned potential PET-MAD-S 1.6 proposed the structures. It relaxed the gas from 36 random places and turns within the sheet, each at a fixed height and within 2.1 Å of the defect's middle, and from ten above it. From 0 of the lowest of those in which the gas and the sheet stayed whole, it pulled the gas out to both sides, which gave no whole way through. For its well, r²SCAN+rVV10 also relaxed the gas from just over that middle, in two turns. Minima were relaxed in r²SCAN+rVV10 with every atom free and the cell fixed. No way was tried on which the gas comes out in pieces or changes atoms with the sheet, and reactions weren't searched for, so a lower route or minimum may exist.", "lab_check": "This kind missed four of its five marks against measurements, in r²SCAN+rVV10, one of them only for want of two rates. The barriers out of bilayer silica's cage for Ar, Kr and Xe are 1% under, 11% over and 22% over those that we infer from release temperatures on Ru (Zhong et al., Adv. Funct. Mater. 29, 1806583), so their rise from Ar to Xe is 57% too steep. Ten wells on graphene are 19% deeper in all than values scaled from graphite's, and neon's twice as deep. Three wells' heights are within 4%. Of twelve measured limits on rates through perfect sheets, ten are met, and for two we have no rate. We found no measured barrier for a known vacancy, boundary or hole, so those are unchecked.", "known_errors": "The search can miss a lower path or minimum. Eight random cases were searched again, harder and from another seed: seven gave the same within 2 meV, and one a top 16% higher. In cells 1.8 times as large, three cases on graphene and h-BN had tops and wells within 7%. The other functionals are at the main one's lattice constant, so part of their spread is strain. In graphene and h-BN, RPBE gains about 0.8 eV for each Å by which the sheet's bonds lengthen in all, which can be most of a low barrier, and rev-vdW-DF2 a third of that. On the chalcogenides that turns the relaxations' noise into up to 0.01 eV, or all of helium's well. ", "definitions": "Energies count from the free, relaxed gas and the empty sheet, unless they say otherwise. The path runs from above the sheet to below it. A height is that of the gas's centre of mass over the sheet's middle plane, as that lies about the opening. A well is a minimum in which the gas is whole, and none of its atoms lies within 1.2 times their covalent radii's sum of one of the sheet's. A minimum that fails that test counts as bonded, but for a noble gas's. The energy that is simply called the well's is that of the lowest before the path's first hump, or where the faces are alike, of any deeper one after its last, whose mirror image would come first. One within the opening is any between the first and last humps, and can lie outside the sheet. The contacts are the shortest, and the tightest for the atoms' covalent radii, and needn't be whole shells. An element's widening is the mean move, away from the gas and within the sheet's plane, of its atom that is nearest to the gas and any up to 0.3 Å further. A tilt is the angle of the molecule's axis from the upward normal.", "empty_sheet": {"cell": "C72", "lattice_constant_A": 2.456, "faces_are_alike": true, "widest_straight_channel_radius_to_the_nuclei_A": 1.5, "buckling_A": 1.26, "cell_moment_muB": 0, "about": "It was relaxed from the lowest form that an earlier search, in our DFT code, had found from starts near the plain cut. One whose atoms have hopped to other sites could be lower.", "largest_move_as_the_opening_relaxed_A": 0.67}, "free_gas": {"bonds_A": ["H–H 0.742"], "moment_muB": 0}, "outcome": "There is no barrier to give, as the learned potential found no way on which the gas came through whole and left the sheet's atoms in their places. DFT didn't test that.", "well": {"height_A": 3.36, "from_the_axis_A": 0.34, "tilt_degrees": 88, "own_bonds_A": ["H–H 0.743"], "closest_contacts_A": ["H to C 3.15", "H to C 3.20", "H to C 3.21", "H to C 3.43", "H to C 3.44", "H to C 3.46"], "bader_charge_e": 0.0, "largest_move_of_a_sheet_atom_A": 0.02, "cell_moment_muB": 0}, "structures": {"about": "Cartesian positions in Å, from r²SCAN+rVV10, of the guest and then of 24 of the sheet's atoms about its way.", "cell": [[14.737, 0.0, 0.0], [-7.368, 12.762, 0.0], [0.0, 0.0, 14.0]], "empty": ["C -0.31 -0.54 -0.23", "C 0.31 0.54 0.23", "C -1.69 2.41 0.22", "C -0.36 1.84 0.39", "C -1.77 3.87 0.26", "C 1.77 -3.87 -0.26", "C 0.36 -1.84 -0.39", "C 1.69 -2.41 -0.22", "C 1.77 0.61 0.39", "C 2.93 -0.25 0.22", "C 0.72 2.67 0.63", "C 1.95 1.96 0.63", "C 0.66 4.05 0.57", "C 2.92 -1.69 0.00", "C 4.24 0.40 0.26", "C 3.17 2.60 0.57", "C -4.24 -0.40 -0.26", "C -3.17 -2.60 -0.57", "C -2.93 0.25 -0.22", "C -1.77 -0.61 -0.39", "C -2.92 1.69 0.00", "C -0.66 -4.05 -0.57", "C -1.95 -1.96 -0.63", "C -0.72 -2.67 -0.63"], "well": ["H -0.10 0.10 3.36", "H 0.59 0.37 3.34", "C -0.31 -0.54 -0.24", "C 0.31 0.54 0.21", "C -1.68 2.41 0.21", "C -0.36 1.84 0.38", "C -1.77 3.87 0.26", "C 1.77 -3.87 -0.26", "C 0.36 -1.84 -0.40", "C 1.69 -2.41 -0.22", "C 1.77 0.61 0.38", "C 2.93 -0.25 0.21", "C 0.72 2.67 0.62", "C 1.95 1.96 0.62", "C 0.66 4.05 0.58", "C 2.92 -1.69 -0.01", "C 4.24 0.40 0.26", "C 3.17 2.60 0.58", "C -4.24 -0.40 -0.27", "C -3.17 -2.60 -0.57", "C -2.93 0.25 -0.22", "C -1.77 -0.61 -0.40", "C -2.92 1.69 -0.01", "C -0.66 -4.05 -0.57", "C -1.95 -1.96 -0.63", "C -0.72 -2.67 -0.63"]}, "run_times": ["r²SCAN+rVV10 relaxations of the perfect sheet's unit in VASP, at eight lattice constants (2 atoms): 292 s on 8 vCPUs (AMD EPYC).", "r²SCAN+rVV10 relaxation in VASP, with any trials of other spin states, 5 runs (72 to 74 atoms): 642 to 2,761 s each on 16 vCPUs (AMD EPYC, Intel Xeon).", "r²SCAN+rVV10 relaxation in VASP, with any trials of other spin states (2 atoms): 126 s on 8 vCPUs (AMD EPYC).", "a search for resting places and paths, by the learned potential PET-MAD-S 1.6 (74 atoms): 224 s on 8 vCPUs (Intel Xeon).", "single points in VASP, with any trials of other spin states, by r²SCAN+rVV10, rev-vdW-DF2, RPBE+D3(0), 2 runs (72 to 74 atoms): 1,383 to 2,164 s each on 16 vCPUs (AMD EPYC).", "single points in VASP, with any trials of other spin states, by r²SCAN+rVV10, HSE06+D3(BJ), 2 runs (72 to 74 atoms): 1,512 to 2,196 s each on 32 vCPUs (AMD EPYC).", "the guest's vibrations by finite differences, in r²SCAN+rVV10, in VASP (2 atoms): 444 s on 8 vCPUs (Intel Xeon).", "single points in VASP, with any trials of other spin states, by r²SCAN+rVV10, rev-vdW-DF2, RPBE+D3(0) (2 atoms): 145 s on 8 vCPUs (Intel Xeon).", "single points in VASP, with any trials of other spin states, by r²SCAN+rVV10, HSE06+D3(BJ) (2 atoms): 103 s on 8 vCPUs (Intel Xeon).", "single points in VASP, with any trials of other spin states, by r²SCAN+rVV10 (2 atoms): 59 s on 8 vCPUs (Intel Xeon)."]}